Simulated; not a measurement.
{"formula": "Co2Ni4Ga2C", "space_group": "P4/mmm", "property": "Bader charges", "method": {"name": "r²SCAN, with Bader's analysis of the density", "program": "our DFT code", "known_error": "In our tests on over 100 crystals, our DFT code's and VASP's mean charges of an element differed by 0.01 e in the median, and by about 0.3 e at most, in perchlorates, where our DFT code's match a calculation with all the electrons."}, "notes": ["Sites are numbered by element in the order of the structure's list, and are given only where an element's atoms differ by 0.05 e or more.", "A Bader charge is not an oxidation state: in a salt it's usually smaller, and in an alloy it also counts how the atoms share the space.", "Our own script averages the atoms' charges, and gives any maximum of the density on a bond between two like atoms of a non-metal or metalloid to those atoms.", "Electrons between the atoms, as in an electride, count as an atom's unless the density has a maximum there.", "The remaining notes are on the crystal's structure and ground state.", "r²SCAN puts the magnetic metals Cr, Fe and Co too low in energy beside many of their compounds, so one that has been made can seem unstable, most of all where that element is among its competing phases.", "r²SCAN can give a metal moments that are too large, or that the real one lacks, and can choose the wrong order."], "structure": {"cell": {"a": 3.674, "c": 7.075}, "sites": [["Co", "2e", 0, 0.5, 0.5], ["Ni", "2f", 0, 0.5, 0], ["Ni", "2g", 0, 0, 0.237], ["Ga", "2h", 0.5, 0.5, 0.2382], ["C", "1b", 0, 0, 0.5]], "relaxed_in": "r²SCAN", "starting_structure": "a calculated one, made by putting other elements into a structure from the Materials Project or the Crystallography Open Database and relaxing it with the learned potential PET-OMat"}, "values": {"mean_charges_e": {"Co": 0.25, "Ni": -0.08, "Ga": 0.44, "C": -1.05}, "charges_of_unlike_sites_e": {"Ni1": -0.18, "Ni2": 0.02}, "mean_basin_volumes_Å3": {"Co": 10.2, "Ni": 11.1, "Ga": 11.7, "C": 7.3}}, "ground_state": {"method": "r²SCAN", "program": "our DFT code", "energy_above_hull_meV_per_atom": 76, "magnetic_order": "antiferromagnetic"}, "run_times": {"this_property": ["Our DFT code, r²SCAN single point with Bader charges (18 atoms, 490 k-points, spin-polarised): 69 s on 16 vCPUs (AMD EPYC)."]}}